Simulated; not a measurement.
{"formula": "CaTiF6", "space_group": "Fm-3m", "property": "surface energy and band edges", "of": {"face": "(1 1 1)", "termination": "half a plane of Ca, with 3 F at 1.30 Å beneath it as cut"}, "method": {"name": "r²SCAN on a slab, with HSE06 for the band edges that are marked so", "program": "dft", "known_error": "In our tests on ten faces, ionisation energies were on average 0.4 eV off in HSE06 and 0.8 in r²SCAN, and up to 1.1 and 1.7 too low (MgO), and seven faces' affinities 0.3 and 0.4 eV off on average, and up to 0.9 and 1.2; the surface energy is untested."}, "notes": ["The band edges are the crystal's own, and leave out the face's states in the gap.", "The cut leaves half of one plane on each side, and a face that ends in a whole plane can have very different values.", "The cut breaks 10.2 Ca–F (2.25 Å) bonds per nm², for the two new faces together.", "The slab is bare and stoichiometric. A learned potential (PET-OMat) chose its cut and starting positions, from which r²SCAN relaxed it, with its middle held. A reconstruction may have been missed.", "The remaining notes are on the crystal's structure and ground state.", "A measured crystal that otherwise matches it is reported with a distortion to a lower symmetry, which the calculated one lacks.", "The gap of a halide in r²SCAN is typically 25 to 35% too narrow, by our tests."], "caution": "Some of these results are doubtful; see the notes after them.", "values": {"surface_energy_J_per_m2": 0.42, "ionisation_energy_eV": 10.59, "electron_affinity_eV": 5.2, "ionisation_energy_hse06_eV": 11.78, "electron_affinity_hse06_eV": 4.72, "gap_at_face_eV": 5.16, "filled_surface_states_above_valence_top_eV": 0.23, "tensile_surface_stress_averaged_over_directions_N_per_m": 0.4, "outer_atoms_move_out_from_slab_middle_A": {"Ca": -2.35}}, "structure": {"cell": {"a": 8.241}, "sites": [["Ca", "4a", 0, 0, 0], ["Ti", "4b", 0.5, 0.5, 0.5], ["F", "24e", 0.2731, 0, 0]], "relaxed_in": "r²SCAN", "starting_structure": "a measured one from the Crystallography Open Database", "slab": {"atoms": 80, "thickness_A": 23.8, "surface_cell": {"a": 5.83, "b": 10.09, "gamma": 90.0}}}, "ground_state": {"method": "r²SCAN", "program": "dft", "energy_above_hull_meV_per_atom": 0, "magnetic_order": "none"}, "notes_on_the_results": {"notes": ["Relaxing moves Ca atoms by up to 2.4 Å, so the values are of a face that has rearranged, and may no longer end as it was cut.", "The remaining notes are on the crystal's structure and ground state.", "The crystal's relaxation began in space group R-3m with 8 atoms in the primitive cell, and ended within 0.03 Å of the higher symmetry of space group Fm-3m."]}, "run_times": {"this_property": ["The learned potential PET-OMat, first guess at the structure, which DFT may not use (8 atoms): 11 s on 4 vCPUs (AMD EPYC).", "The learned potential PET-OMat, screening and relaxations of candidate slabs, 3 runs (at most 128 atoms): from 55 s (1 face) to 4.7 min (7 faces) on 16 vCPUs, summing to 7.6 min.", "r²SCAN relaxation in a fixed cell, 6 runs (cell with vacuum): from 9 s (24 atoms, 9 k-points, 5 steps) to 57 s (80 atoms, 6 k-points, 8 steps) on 16 vCPUs (AMD EPYC), summing to 2.6 min.", "r²SCAN single point, 6 runs: from 12 s (8 atoms, 96 k-points) to 27 s (32 atoms, 6 k-points, cell with vacuum) on 4 vCPUs (AMD EPYC), summing to 1.9 min.", "r²SCAN single point, 6 runs (cell with vacuum): from 15 s (32 atoms, 12 k-points) to 39 s (80 atoms, 8 k-points) on 16 vCPUs (AMD EPYC), summing to 2.3 min.", "r²SCAN single point with band energies, 3 runs (cell with vacuum): from 42 s (40 atoms, 16 k-points, bands at 28 k-points) to 76 s (80 atoms, 8 k-points, bands at 22 k-points) on 16 vCPUs (AMD EPYC), summing to 2.7 min.", "r²SCAN single point with band energies, 2 runs (8 atoms, bands at 1 k-point): 7 s (50 k-points) and 7 s (4×4×4 k-mesh) on 4 vCPUs (AMD EPYC).", "HSE06 single point (8 atoms, 50 k-points): 9 s on 16 vCPUs (AMD EPYC).", "HSE06 single point, 3 runs (cell with vacuum): from 5.5 min (24 atoms, 9 k-points) to 26 min (48 atoms, 6 k-points) on 16 vCPUs (AMD EPYC), summing to 39 min.", "Together these used 15 vCPU-hours.", "These runs were for 3 cuts of its faces together."]}}